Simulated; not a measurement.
{"formula": "KAuF6", "space_group": "R-3m", "property": "electric field gradients and quadrupole couplings", "method": {"name": "r²SCAN", "program": "dft", "known_error": "These runs use's own PAW data, which differ from the ground state's."}, "notes": ["The gradients are for atoms at rest. Vzz is the tensor's principal value of largest size. A coupling is the size of eQVzz/h, for the isotope's tabulated quadrupole moment Q (Stone, IAEA, INDC(NDS)-0833, 2021).", "Spin–orbit coupling is left out, which can move the gradients at and beside Au. In our tests it moved some heavy elements' by next to nothing, and Bi's in Bi₂Se₃ by over half.", "The remaining notes are on the crystal's structure and ground state.", "A real form can lie above another if it is made at high pressure or temperature. DFT can also misrank two forms, as r²SCAN puts rutile above anatase, and hcp Co above bcc.", "In our tests on compounds of Rh, Ir, Pd, Pt or Au with oxygen or a halogen, the gap in r²SCAN was typically 30 to 50% narrower than HSE06's, which may itself be too wide."], "caution": "The crystal's structure or ground state is in some doubt; see the notes after the results.", "values": {"sites": {"K": {"Vzz_1e21_V_per_m2": 0.31, "asymmetry": 0.0, "isotope": "39K", "quadrupole_coupling_size_MHz": 0.456, "highest_NQR_line_MHz": 0.228}, "Au": {"Vzz_1e21_V_per_m2": 0.59, "asymmetry": 0.0, "Vzz_axis": "along c", "isotope": "197Au", "quadrupole_coupling_size_MHz": 7.78, "highest_NQR_line_MHz": 3.89}, "F": {"Vzz_1e21_V_per_m2": 29.2, "asymmetry": 0.07}}}, "structure": {"cell": {"a": 7.596, "c": 7.254}, "sites": [["K", "3a", 0, 0, 0], ["Au", "3b", 0, 0, 0.5], ["F", "18h", 0.1157, 0.8843, 0.659]], "relaxed_in": "r²SCAN", "starting_structure": "a measured one from the Crystallography Open Database"}, "ground_state": {"method": "r²SCAN", "program": "dft", "energy_above_hull_meV_per_atom": 6, "magnetic_order": "none"}, "notes_on_the_results": {"notes": ["By Löwdin's projections in the DFT code, Au's d orbitals hold 8.22 electrons, and dxy + dx²−y² − (dxz + dyz)/2 − dz² is +0.06, with z along the axis of Vzz. These counts move charge from anions to cations, so they compare only between sites with like neighbours, and to about 0.03 electron. A positive imbalance makes Vzz more positive, but uneven p orbitals, which aren't counted, often outweigh it.", "The gradient at Au is less sure than the known error says. Those of linear gold(I) were 11 to 38% too small, and those of square-planar gold(III) up to 1.9 mm/s off, most of all where the measured one is near zero.", "The remaining notes are on the crystal's structure and ground state.", "The crystal lies 6 meV per atom above another structure of this formula, one from our own calculations in space group R-3."]}, "run_times": {"this_property": ["r²SCAN single point with electric field gradients (8 atoms, 320 k-points): 13 s on 4 vCPUs (Intel Xeon).", "r²SCAN single point (8 atoms, 320 k-points): 7 s on 4 vCPUs (AMD EPYC).", "Together these used 80 vCPU-seconds."]}}